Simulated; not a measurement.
{"formula": "Ba2SrIr3O12", "space_group": "Cm", "property": "Mössbauer parameters", "of": {"nucleus": "193Ir"}, "method": {"name": "r²SCAN", "program": "dft", "known_error": "These runs use the DFT code's usual PAW data, as the ground state did."}, "notes": ["The hyperfine field rests on the calculated magnetic order, leaves out its orbital and dipolar parts, which can be as large, and isn't given as a value. It has hardly been tested at this nucleus, and may be several times off.", "Spin–orbit coupling is left out, which can move the gradients at and beside Ir. In our tests it moved some heavy elements' by next to nothing, and Bi's in Bi₂Se₃ by over half.", "The gradients are those of the magnetic state, whose order, uneven filling of the orbitals or slight distortion can give a site a gradient or an asymmetry that the structure's symmetry forbids.", "The gradient at Ir depends on how its open d shell is filled, which spin–orbit coupling, left out here, can change. In our tests on four salts of Fe with nearly degenerate d orbitals, the splittings were mostly 1.6 to 3 times too large.", "Where the asymmetry is near 1, the signs and Vzz's axis say little.", "The remaining notes are on the crystal's structure and ground state.", "The crystal's structure is within 0.1 Å of space group C2/m.", "Without a U, r²SCAN can turn an insulating oxide or halide with moments into a metal.", "The magnetic orders were compared without spin–orbit coupling, which is strong on Ir, and can change which is lowest.", "r²SCAN can give a metal moments that are too large, or that the real one lacks, and can choose the wrong order."], "caution": "Some of these results are doubtful; see the notes after them.", "values": {"sites": {"Ir1": {"isomer_shift_mm_per_s": 1.15, "quadrupole_splitting_mm_per_s": null, "contact_hyperfine_field_T": null}, "Ir2": {"isomer_shift_mm_per_s": 0.51, "quadrupole_splitting_mm_per_s": -1.61, "Vzz_1e21_V_per_m2": -9.29, "asymmetry": 0.89, "Vzz_axis": "at 47° to its shortest bond (to O)", "contact_hyperfine_field_T": null}}, "mean_isomer_shift_mm_per_s": 0.73}, "structure": {"cell": {"a": 12.23, "b": 7.218, "c": 6.731, "beta": 123.08}, "sites": [["Ba", "2a", 0, 0, 0], ["Ba", "2a", 0.2471, 0, 0.8291], ["Sr", "2a", 0.6228, 0, 0.4138], ["Ir", "2a", 0.6236, 0, 0.9153], ["Ir", "4b", 0.3735, 0.25, 0.4165], ["O", "2a", 0.2987, 0, 0.3315], ["O", "2a", 0.4797, 0, 0.9218], ["O", "2a", 0.7677, 0, 0.9101], ["O", "2a", 0.9485, 0, 0.5018], ["O", "4b", 0.0567, 0.3044, 0.6739], ["O", "4b", 0.1892, 0.305, 0.1595], ["O", "4b", 0.3195, 0.2752, 0.6261], ["O", "4b", 0.425, 0.2269, 0.2033]], "relaxed_in": "r²SCAN", "starting_structure": "a calculated one from the Alexandria database"}, "ground_state": {"method": "r²SCAN", "program": "dft", "energy_above_hull_meV_per_atom": 34, "magnetic_order": "antiferromagnetic", "kind_of_order_is_decided_in_this_method": false}, "notes_on_the_results": {"notes": ["The parameters are for atoms at rest. Velocities are for the γ ray of 73 keV. The splitting has the sign of eQVzz, for the ground level's tabulated quadrupole moment Q of +751 mb (Stone, IAEA, INDC(NDS)-0833, 2021). A site's number counts its element's sites in the structure's order.", "At Ir1 the quadrupole splitting comes out as 5.53 mm/s in size. That isn't given as a value, since a coarser mesh of k-points changes it by 1.56 mm/s.", "At Ir1 the calculation gives a contact hyperfine field of size 34.6 T.", "At Ir2, a coarser mesh of k-points changes the quadrupole splitting by 0.16 mm/s.", "At Ir2 the calculation gives a contact hyperfine field of size 41.8 T.", "By Löwdin's projections in the DFT code, Ir2's d orbitals hold 6.67 electrons, and dxy + dx²−y² − (dxz + dyz)/2 − dz² is +0.09, with z along the axis of Vzz. These counts move charge from anions to cations, so they compare only between sites with like neighbours, and to about 0.03 electron. A positive imbalance makes Vzz more positive, but uneven p orbitals, which aren't counted, often outweigh it.", "The isomer shift is against Ir metal, from the density at the nucleus by a straight line that is fitted to the measured shifts of 7 sites. So few sites make the known error itself unsure, and five of them are complex ions, which we calculated in salts of our own choice.", "The remaining notes are on the crystal's structure and ground state.", "The crystal's relaxation began in space group R-3m with 18 atoms in the primitive cell, and didn't keep that symmetry.", "The magnetic order is undecided, since a start with parallel spins from this structure ends lower.", "Against the structure on which the magnetic orders were first compared, the lowest one's relaxation strains the crystal by up to 4.3% and shifts atoms by up to 0.68 Å.", "Relaxed from the crystal's structure, a start with parallel spins ends as low or lower, so the magnetic order is in doubt."]}, "run_times": {"this_property": ["r²SCAN single point with electric field gradients (36 atoms, 240 k-points, spin-polarised): 3.2 min on 16 vCPUs (Intel Xeon).", "r²SCAN single point with electric field gradients on a coarser k-mesh as a check (36 atoms, 108 k-points, spin-polarised): 2.5 min on 16 vCPUs (Intel Xeon).", "r²SCAN single point (36 atoms, 256 k-points, spin-polarised): 2.5 min on 16 vCPUs (AMD EPYC).", "Together these used 2.2 vCPU-hours."]}}